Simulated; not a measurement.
{"series": "CH3CHCHCCH*, on the clean faces of conductors", "what_changes": "the face", "about": "These values are gathered from the members' own records, and the series may have further members that aren't given here. A pair of members is compared in the methods that have both. The methods disagree on it if two put it in opposite orders, each by more than any stated margin, and it's otherwise too close to tell if one is within that margin. Signs are counted likewise. A percentage is null where the mean size is within the margin. Agreement between methods doesn't show that they're right.", "quantities": [{"quantity": "the energy of CH3CHCHCCH(g) → CH3CHCHCCH*, in eV", "methods_and_checks": ["Plane-wave PAW DFT. rev-vdW-DF2 made the structures and vibrations, from starts that learned potentials proposed, and r²SCAN+rVV10, optB88-vdW and RPBE are single points on those structures. optB88-vdW is close kin to rev-vdW-DF2, so their agreement shows little, and RPBE has no dispersion, so it binds large fragments too weakly. A star marks what is adsorbed. Each fragment is alone in its cell on a clean face, where a film that grows is crowded and rough. Energies are electronic, with no zero-point energy unless they say so. Against 9 binding energies of H, O and small molecules on Ru, Rh and Ir, derived from measurements, the mean absolute error was 0.33 eV (29% of the mean size) in rev-vdW-DF2, 0.49 (43%) in r²SCAN+rVV10, 0.33 (29%) in optB88-vdW and 0.29 (25%) in RPBE. In rev-vdW-DF2, all of them were too strong. RPBE's error is mostly that of NH₃ and two alkanes, which it binds too weakly or not at all. In rev-vdW-DF2, 7 differences between them of over 0.2 eV (0.61 on average) were 25% off, and 100% had the right sign. So rev-vdW-DF2 missed our pass mark (0.2 eV and 25%, with differences under 50% off and 85% right in sign). Trends between faces are barely tested. No measured case had a halogen, a precursor or a large ligand, or was on Mo or a compound."], "members": [{"member": "IrAl(110)", "rev-vdW-DF2": -2.85, "r²SCAN+rVV10": -3.25, "optB88-vdW": -2.61, "RPBE": -1.52}, {"member": "Mo(321)", "rev-vdW-DF2": -4.62, "r²SCAN+rVV10": -5.07, "optB88-vdW": -4.34, "RPBE": -3.04}], "agreement": {"margin": 0.05, "all methods but RPBE": {"on_each_member's_sign": {"agree": 2, "disagree": 0}, "on_each_pair's_order": {"agree": 1, "disagree": 0}}, "all methods": {"on_each_member's_sign": {"agree": 2, "disagree": 0}, "on_each_pair's_order": {"agree": 1, "disagree": 0}}, "r²SCAN+rVV10 against rev-vdW-DF2": {"on_each_member's_sign": {"agree": 2, "disagree": 0}, "on_each_pair's_order": {"agree": 1, "disagree": 0}, "mean_difference": -0.425, "mean_absolute_difference_as_percent_of_the_mean_size": 11.4, "mean_absolute_difference_in_changes_between_members_as_percent_of_their_mean_size": 2.8}, "optB88-vdW against rev-vdW-DF2": {"on_each_member's_sign": {"agree": 2, "disagree": 0}, "on_each_pair's_order": {"agree": 1, "disagree": 0}, "mean_difference": 0.26, "mean_absolute_difference_as_percent_of_the_mean_size": 7.0, "mean_absolute_difference_in_changes_between_members_as_percent_of_their_mean_size": 2.3}, "RPBE against rev-vdW-DF2": {"on_each_member's_sign": {"agree": 2, "disagree": 0}, "on_each_pair's_order": {"agree": 1, "disagree": 0}, "mean_difference": 1.46, "mean_absolute_difference_as_percent_of_the_mean_size": 39.0, "mean_absolute_difference_in_changes_between_members_as_percent_of_their_mean_size": 14.1}}}]}